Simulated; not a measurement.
{"formula": "CaPdNpO6", "space_group": "P-31c", "property": "relaxed structure and formation energy", "method": {"name": "r²SCAN", "program": "dft", "known_error": "On compounds of Pa to Cm in our tests, with or without rVV10, it missed over 50 measured formation enthalpies by 0.07 to 0.08 eV per atom and 147 volumes by 2.2% on average."}, "notes": ["A learned potential took the relaxation's first steps, and DFT finished it. No distortion of lower symmetry was looked for, except any that an order of spins or orbitals brings, so the crystal may be unstable against one.", "The values with spin–orbit coupling rest on a further run, with no atom moved and the spins started along c. All the others leave it out. With Pa to Cm we haven't tested the coupling's effect on the formation energy against measurement, and it can differ much between functionals and between programs.", "The hull is built from a list of measured and predicted phases of these elements, in the same method. Most of those were relaxed by a learned potential and then loosely by DFT, which in a few left the potential's cell as it was.", "In our tests the cohesive energies of 22 transition metals missed by 0.4 eV per atom on average, and a compound carries its elements' errors in proportion.", "In our tests the cohesive energies of Th to Cm missed by up to 1 eV per atom.", "Our list of phases has no other structure of this formula, so none was compared.", "A partly filled 5f shell has several states in r²SCAN, and a calculation can end in one that is up to 0.1 eV per atom above the lowest, with another gap and another ranking of the magnetic orders.", "The moments on neptunium are the spins alone, without the orbital moment, which opposes the spin and is usually as large or larger. The real moments on neptunium, and their order, may be quite different, or they may vanish.", "Neptunium has no stable isotope, so this crystal is radioactive.", "With spin–orbit coupling a gap in r²SCAN is usually too narrow, so it needn't be nearer the real one than the gap without.", "r²SCAN can choose the wrong magnetic order, or give one to a crystal that really has none."], "caution": "Some of these results are doubtful; see the notes after them.", "structure": {"cell": {"a": 5.288, "c": 10.188}, "sites": [["Ca", "2b", 0, 0, 0], ["Pd", "2c", "1/3", "2/3", 0.25], ["Np", "2d", "2/3", "1/3", 0.25], ["O", "12i", 0.0086, 0.3597, 0.1409]], "relaxed_in": "r²SCAN", "before_relaxation": {"source": "a calculated one from the Alexandria database", "space_group": "P-31c", "cell": {"a": 5.337, "c": 10.354}, "sites": [["Ca", "2b", 0, 0, 0], ["Pd", "2c", "1/3", "2/3", 0.25], ["Np", "2d", "2/3", "1/3", 0.25], ["O", "12i", 0.0056, 0.3584, 0.1408]]}}, "values": {"formation_energy_eV_per_atom": -2.287, "energy_above_hull_meV_per_atom": 31, "cohesive_energy_eV_per_atom": 5.35, "band_gap_eV": 1.54, "gap_is_direct": true, "least_direct_gap_eV": 1.54, "density_g_per_cm3": 6.45, "volume_Å3_per_atom": 13.71, "magnetic_order": "ferromagnetic", "kind_of_order_is_decided_in_this_method": false, "net_moment_μB_per_formula_unit": 1.0, "formation_energy_with_spin_orbit_eV_per_atom": -2.323, "band_gap_with_spin_orbit_eV": 1.4, "dimensions_of_bonding": 3, "is_polar": false, "nearest_neighbours_Å": {"Pd–O": 2.01, "Np–O": 2.07, "Ca–O": 2.37}, "neighbours": {"Ca": "6 O at 2.37 Å [CaO₆ octahedron, angles 87 to 93°]", "Pd": "6 O at 2.01 Å [PdO₆ octahedron, angles 84 to 92°]", "Np": "6 O at 2.07 Å [NpO₆ octahedron, angles 81 to 94°]", "O": "1 Pd at 2.01 Å, 1 Np at 2.07 Å and 1 Ca at 2.37 Å"}, "shortest_distances_of_other_pairs_Å": {"Pd–Np": 3.05, "Ca–Pd": 3.98, "Ca–Np": 3.98}, "lowest_mixture_of_other_formulas": [{"formula": "CaNpO4", "space_group": "P2_1/c", "share_of_atoms": 0.667, "formation_energy_eV_per_atom": -3.252, "structure_is_from": "Alexandria"}, {"formula": "PdO2", "space_group": "Pnnm", "share_of_atoms": 0.333, "formation_energy_eV_per_atom": -0.449, "structure_is_by_analogy": true}], "energy_above_that_mixture_meV_per_atom": 31}, "notes_on_the_results": {"notes": ["The lowest orders that were compared lie within 1 meV per magnetic atom of each other, so in this method the crystal would order only below about 10 K, if at all, unless other pairs of spins couple more strongly.", "Through its 6 O, Ca shares corners with 6 Pd and 6 Np. Through its 6 O, Pd shares edges with 3 Np, and corners with 6 Ca. Through its 6 O, Np shares edges with 3 Pd, and corners with 6 Ca.", "The formation energy is relative to fcc Ca, fcc Pd (ferromagnetic in r²SCAN, unlike the real metal; the moments lower that metal by about 10 meV per Pd atom), α-Np and O₂ molecules.", "The magnetic order is undecided, since the lowest states are too close to rank with confidence.", "The band gap is direct, at M. Both edges of the gap belong to the majority spin. r²SCAN puts the filled 5f levels of neptunium too high and the empty ones too low, so the real gap may be much wider than r²SCAN's, as it was by 1.5 to 2 eV in our tests of three dioxides."]}, "run_times": {"relaxation_and_ground_state": ["The learned potential PET-OMat, first guess at the structure, which DFT may not use (18 atoms): 9 s on 4 vCPUs (AMD EPYC).", "r²SCAN single point, 6 runs (18 atoms): from 7 s (48 k-points, light settings) to 57 s (96 k-points, spin-polarised, light settings) on 4 vCPUs, summing to 3.0 min.", "r²SCAN single point, 12 runs (spin-polarised): from 9 s (36 atoms, 50 k-points, light settings) to 2.9 min (36 atoms, 48 k-points, light settings) on 16 vCPUs, summing to 10 min.", "r²SCAN relaxation (18 atoms, 48 k-points, spin-polarised, 4 steps): 15 s on 16 vCPUs (AMD EPYC).", "r²SCAN single point with band energies, 2 runs (18 atoms, 196 k-points, spin-polarised): 16 s (bands at 19 k-points) and 37 s (bands at 37 k-points) on 16 vCPUs.", "r²SCAN single point with band energies (18 atoms, 32 k-points, bands at 11 k-points, spin-polarised): 50 s on 4 vCPUs (Intel Xeon).", "r²SCAN+SOC single point with band energies, 2 runs (18 atoms, 32 k-points): 89 s (bands at 11 k-points) and 2.8 min (with a search for the band edges over many further k-points) on 16 vCPUs.", "Together these used 4.4 vCPU-hours."]}}